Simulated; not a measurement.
{"molecule": "Ti(GeH3)Cl3", "what": "How trichloro(germyl)titanium ionises, takes up an electron and breaks into ions, in the gas", "formula": "H3Cl3GeTi", "ligands": {"GeH3": "germyl"}, "about": "Each species is calculated as one molecule in vacuum, in its lowest form found. Molecules are chosen to fill series, and some have never been made.", "series": ["The ions of M(GeH3)Cl3, in the gas", "The ions of TiCl3X, in the gas", "Ions by the loss of GeH3 from M(GeH3)Cl3, in the gas", "Ions by the loss of X from TiCl3X, in the gas", "Ions by the loss of Cl from M(GeH3)Cl3, in the gas", "Ions by the loss of Cl from TiCl3X, in the gas"], "method": {"program": "PySCF 2.15.1, with density fitting. Our own code converges most of its orbitals, by direct minimisation, moves the atoms, and does some of its sums in a faster order.", "structures": "Relaxed in ωB97X-D3(BJ) and def2-TZVP (def2-SVP on C and H past 12 atoms), with core potentials beyond Kr, and with diffuse s and p functions for an anion. Differences of its forces gave the harmonic vibrations. Hirshfeld's charges and spins rest on spherical, spin-restricted Hartree–Fock atoms in their ground configurations, with fractional fillings.", "search": "A neutral's shapes, conformers and spins were searched with the learned potential OrbMol-v2, and then with DFT. Each ion was relaxed in its likely spins, first in def2-SVP, from the neutral's structure, from forms that the potential proposed and, with up to 8 atoms, from stretched and bent ones. It's the lowest form that any start reached, even if its bonds changed. Other isomers weren't searched for, and may lie lower.", "energies": "Differences of single points on those structures, with all electrons and scalar relativity (X2C), in x2c-TZVPPall with diffuse s, p and d functions (on H, x2c-TZVPall with a diffuse s). Each electronic state is the lowest found in ωB97X-D3(BJ), and the other methods start from it. Open shells are unrestricted, and so is a singlet where that was found to lower it. The main method is ωB97M-V, whose VV10 term is added after convergence, and B2GP-PLYP is a double hybrid. Each species has the spin that is lowest in ωB97M-V, unless all three other functionals put another lower. PBE0, and r²SCAN more so, tend to spread a hole or an extra electron too widely, which makes such ions too stable. An anion counts only if it holds its electron, in ωB97M-V and at its own structure, since the energy of one that doesn't depends on the basis.", "CCSD(T)": "On BHandHLYP's determinant of the same state, in x2c-QZVPPall with diffuse s to f functions (on H, x2c-TZVPPall with diffuse s and p). The empty orbitals are cut to the natural ones with fillings over about 10⁻⁴, and MP2 adds the rest. The valence is correlated, with the outer core of groups 1 to 12 and the filled d shell of groups 13 and 14. It isn't extrapolated to a complete basis.", "shared_terms": "Every method's value includes the same spin–orbit shift, from two-component X2C with Boettger's screening, in a split-valence basis, with 30% exact and 70% non-collinear Slater exchange, whose spin part is scaled where a transition metal's spin would otherwise change. In tests that scaling itself lowered a state by up to 0.14 eV (2% of an ionisation energy), and which states had it isn't recorded. The shift can also miss much of a degenerate level's lowering, which matters most in small radicals of heavy metals. Adiabatic values and thresholds are for 0 K, with the same unscaled zero-point energies. Vertical ones have none. An affinity is positive where the anion lies below the neutral.", "neutrals_whose_search_was_refined_in_PBE0-D3(BJ)_in_dft": ["Ti(GeH3)Cl3", "TiCl3", "GeH3"]}, "checks_against_measurements": ["On 24 measured vertical ionisation energies of transition metals' compounds (d⁰ and d¹⁰ halides and oxides, metallocenes and two carbonyls), ωB97M-V is off by a mean of 0.22 eV (2.3%), which passes the limit of 5% that was set beforehand, as do its trends. It had no case like this one, so this counts as unchecked.", "On 23 measured adiabatic ionisation energies of transition metals' compounds (small oxides, carbonyls, Cp compounds and three monofluorides), ωB97M-V is off by a mean of 0.22 eV (2.9%), which passes the limit of 5% that was set beforehand, as do its trends. It had no case like this one, so this counts as unchecked.", "On 36 measured adiabatic electron affinities of transition metals' compounds (mostly oxides and carbonyls, with only two halides), ωB97M-V is off by a mean of 0.20 eV (9.8%), which passes the limit of 12% that was set beforehand, as do its trends. It had no case like this one, so this counts as unchecked.", "On 14 measured vertical detachment energies (two thirds of them of metal halides' closed-shell anions), ωB97M-V is off by a mean of 0.13 eV (2.7%), but that is too few to judge. It gave no value for 1 more. Its mean signed error is -2.0%, and its largest is 0.22 eV. Its differences between related molecules are 17% off, and 5 of the 5 that are clearly not zero have the right sign. The other methods' mean errors are PBE0-D3(BJ) 11.1% on 14, r²SCAN-D4 15.0% on 14, B2GP-PLYP-D3(BJ) 5.4% on 14, CCSD(T) 1.2% on 14.", "On 16 measured thresholds of dissociative ionisation (of halomethanes, three hydrides and three carbonyls), ωB97M-V is off by a mean of 0.25 eV (2.1%), which passes the limit of 3% that was set beforehand, as do its trends. It had no case like this one, so this counts as unchecked.", "Vertical affinities and the other thresholds have no check of their own."], "check_of_the_search": "120 of these molecules, of up to 25 atoms, were drawn at random and calculated again from other starts, with twice the search. Of 63 main-group ones, 59 kept their ionisation energies and adiabatic affinity within 0.05 eV (about 0.5% of an ionisation energy), and in 1 a value changed by over 0.2 eV or only one search found the ion. Of 57 with a transition metal, 54 kept their ionisation energies and adiabatic affinity within 0.05 eV (about 0.5% of an ionisation energy), and in none a value changed by over 0.2 eV or only one search found the ion.", "check_in_a_second_code": "Psi4 1.11 repeated ωB97M-V's single points for 56 small molecules drawn at random, from its own first guess and with no search for the electronic state. Of 99 adiabatic ionisation energies and affinities, 88 agree within 0.02 eV (about 0.2% of an ionisation energy, or 1% of an affinity), and 9 differ by over 0.1 eV. In 8 of those Psi4's total energies are the higher, as they would be if it stopped in a higher state. The median difference is 0.3 meV. ", "doubts": ["Some of these results are doubtful; see the notes after them."], "ionisation": {"vertical_ionisation_energy": {"eV": {"ωB97M-V": 9.65, "PBE0-D3(BJ)": 9.48, "r²SCAN-D4": 9.35, "B2GP-PLYP-D3(BJ)": 9.57, "CCSD(T)": 9.67}, "agreement": "They agree on its sign, and span 0.32 eV (3% of ωB97M-V's).", "of_which_eV": {"spin–orbit": 0.0}}, "adiabatic_ionisation_energy": {"the_ion_is": "rearranged", "eV": {"ωB97M-V": 7.9, "PBE0-D3(BJ)": 8.03, "r²SCAN-D4": 8.32, "B2GP-PLYP-D3(BJ)": 8.26, "CCSD(T)": 8.3}, "agreement": "They agree on its sign, and span 0.42 eV (5% of ωB97M-V's).", "of_which_eV": {"zero-point": 0.03, "spin–orbit": 0.0}}, "the_ion's_relaxation_from_the_neutral's_structure_in_ωB97M-V_eV": -1.78, "the_orbital_that_is_emptied_in_ωB97M-V": {"percent_on": {"Ge 4p": 41, "Ti 3d": 39, "H 1s": 9, "Ti 4s": 5, "beyond the free atoms' filled and partly filled shells": 5}, "rms_radius_Å": 1.7, "without_that_electron_it_is_a": "doublet"}, "notes": ["Ti(GeH3)Cl3⁺ has 1 new Ge–Cl contact at a bonding distance (2.31 Å).", "A spectrum is unlikely to show the adiabatic value, since that form is so unlike the neutral, and a barrier may lie between them."]}, "attachment": {"vertical_electron_affinity": {"eV": {"ωB97M-V": 2.31, "PBE0-D3(BJ)": 2.18, "r²SCAN-D4": 1.89, "B2GP-PLYP-D3(BJ)": 1.98, "CCSD(T)": 2.08}, "agreement": "They agree on its sign, and span 0.42 eV (18% of ωB97M-V's).", "of_which_eV": {"spin–orbit": 0.0}}, "adiabatic_electron_affinity": {"eV": {"ωB97M-V": 2.93, "PBE0-D3(BJ)": 2.76, "r²SCAN-D4": 2.49, "B2GP-PLYP-D3(BJ)": 2.55, "CCSD(T)": 2.63}, "agreement": "They agree on its sign, and span 0.44 eV (15% of ωB97M-V's).", "of_which_eV": {"zero-point": 0.06, "spin–orbit": 0.0}}, "anion's_vertical_detachment_energy": {"eV": {"ωB97M-V": 3.34, "PBE0-D3(BJ)": 3.13, "r²SCAN-D4": 2.76, "B2GP-PLYP-D3(BJ)": 2.93, "CCSD(T)": 3.04}, "agreement": "They agree on its sign, and span 0.58 eV (17% of ωB97M-V's).", "of_which_eV": {"spin–orbit": 0.0}}, "the_ion's_relaxation_from_the_neutral's_structure_in_ωB97M-V_eV": -0.56, "the_extra_electron's_orbital_in_the_relaxed_anion_in_ωB97M-V": {"percent_on": {"Ti 3d": 81, "Cl 3p": 12, "beyond the free atoms' filled and partly filled shells": 7}, "rms_radius_Å": 1.2, "without_that_electron_it_is_a": "singlet"}}, "breaking": {"a_threshold_is": "The least energy that an electron has to bring, for two parts at rest in their lowest forms. An ion can appear later than that, since no barrier or rate of breaking is calculated, and attachment happens only at the molecule's resonances, which aren't calculated either. A negative threshold means that the step gives out energy. To break a bond into neutrals or an ion pair, an electron usually has to excite the molecule first, which can take several eV more than the energy given. Only the breaks that are listed were calculated, and another, such as one within a ligand or the loss of H2 or HX, may need less.", "breaks": [{"parts": [{"species": "TiCl3", "name": "titanium trichloride", "spins": {"TiCl3": "doublet", "TiCl3⁺": "singlet", "TiCl3⁻": "triplet"}, "in_ωB97M-V_eV": {"adiabatic ionisation energy": 9.18, "adiabatic electron affinity": 2.18}}, {"species": "GeH3", "name": "germyl radical", "spins": {"GeH3": "doublet", "GeH3⁺": "singlet", "GeH3⁻": "singlet"}, "in_ωB97M-V_eV": {"adiabatic ionisation energy": 7.9, "adiabatic electron affinity": 1.63}}], "thresholds": [{"bond dissociation energy at 0 K": "Ti(GeH3)Cl3 → TiCl3 + GeH3", "eV": {"ωB97M-V": 1.46, "PBE0-D3(BJ)": 1.59, "r²SCAN-D4": 1.75, "B2GP-PLYP-D3(BJ)": 1.88, "CCSD(T)": 1.79}, "agreement": "They agree on its sign, and span 0.42 eV (29% of ωB97M-V's).", "of_which_eV": {"zero-point": -0.1, "spin–orbit": 0.0}}, {"dissociative ionisation": "e⁻ + Ti(GeH3)Cl3 → TiCl3⁺ + GeH3 + 2 e⁻", "eV": {"ωB97M-V": 10.64, "PBE0-D3(BJ)": 10.56, "r²SCAN-D4": 10.41, "B2GP-PLYP-D3(BJ)": 10.64, "CCSD(T)": 10.64}, "agreement": "They agree on its sign, and span 0.23 eV (2% of ωB97M-V's).", "of_which_eV": {"zero-point": -0.08, "spin–orbit": 0.0}, "dissociation_energy_of_Ti(GeH3)Cl3⁺_into_these_in_ωB97M-V_eV": 2.74}, {"dissociative ionisation": "e⁻ + Ti(GeH3)Cl3 → TiCl3 + GeH3⁺ + 2 e⁻", "eV": {"ωB97M-V": 9.36, "PBE0-D3(BJ)": 9.6, "r²SCAN-D4": 9.9, "B2GP-PLYP-D3(BJ)": 9.78, "CCSD(T)": 9.76}, "agreement": "They agree on its sign, and span 0.54 eV (6% of ωB97M-V's).", "of_which_eV": {"zero-point": -0.07, "spin–orbit": 0.0}, "dissociation_energy_of_Ti(GeH3)Cl3⁺_into_these_in_ωB97M-V_eV": 1.46}, {"dissociative attachment": "e⁻ + Ti(GeH3)Cl3 → TiCl3⁻ + GeH3", "eV": {"ωB97M-V": -0.72, "PBE0-D3(BJ)": -0.45, "r²SCAN-D4": -0.09, "B2GP-PLYP-D3(BJ)": -0.12, "CCSD(T)": -0.17}, "agreement": "They agree on its sign, and span 0.63 eV (88% of ωB97M-V's).", "of_which_eV": {"zero-point": -0.12, "spin–orbit": 0.0}, "dissociation_energy_of_Ti(GeH3)Cl3⁻_into_these_in_ωB97M-V_eV": 2.22}, {"dissociative attachment": "e⁻ + Ti(GeH3)Cl3 → TiCl3 + GeH3⁻", "eV": {"ωB97M-V": -0.17, "PBE0-D3(BJ)": 0.01, "r²SCAN-D4": 0.17, "B2GP-PLYP-D3(BJ)": 0.36, "CCSD(T)": 0.18}, "agreement": "They disagree on its sign, and span 0.53 eV (312% of ωB97M-V's).", "of_which_eV": {"zero-point": -0.15, "spin–orbit": 0.0}, "dissociation_energy_of_Ti(GeH3)Cl3⁻_into_these_in_ωB97M-V_eV": 2.76}, {"ion pair": "e⁻ + Ti(GeH3)Cl3 → TiCl3⁻ + GeH3⁺ + e⁻", "eV": {"ωB97M-V": 7.18, "PBE0-D3(BJ)": 7.56, "r²SCAN-D4": 8.06, "B2GP-PLYP-D3(BJ)": 7.78, "CCSD(T)": 7.8}, "agreement": "They agree on its sign, and span 0.88 eV (12% of ωB97M-V's).", "of_which_eV": {"zero-point": -0.09, "spin–orbit": 0.0}}]}, {"parts": [{"species": "Ti(GeH3)Cl2", "name": "dichloro(germyl)titanium", "spins": {"Ti(GeH3)Cl2": "doublet", "Ti(GeH3)Cl2⁺": "singlet", "Ti(GeH3)Cl2⁻": "triplet"}, "in_ωB97M-V_eV": {"adiabatic ionisation energy, to Ti(GeH3)Cl2⁺ (rearranged)": 7.94, "adiabatic electron affinity": 2.42}, "notes": ["Ti(GeH3)Cl2⁺ has 1 new Ti–H contact at a bonding distance (1.88 Å).", "In the search's def2-SVP, the lowest form with the neutral's bonds is a singlet 0.8 eV higher, which may not be a minimum."]}, {"species": "Cl", "name": "chlorine atom", "spins": {"Cl": "doublet", "Cl⁺": "triplet", "Cl⁻": "singlet"}, "in_ωB97M-V_eV": {"adiabatic ionisation energy": 12.99, "adiabatic electron affinity": 3.59}}], "thresholds": [{"bond dissociation energy at 0 K": "Ti(GeH3)Cl3 → Ti(GeH3)Cl2 + Cl", "eV": {"ωB97M-V": 4.07, "PBE0-D3(BJ)": 4.18, "r²SCAN-D4": 4.49, "B2GP-PLYP-D3(BJ)": 4.41, "CCSD(T)": 4.39}, "agreement": "They agree on its sign, and span 0.42 eV (10% of ωB97M-V's).", "of_which_eV": {"zero-point": -0.08, "spin–orbit": -0.04}}, {"dissociative ionisation": "e⁻ + Ti(GeH3)Cl3 → Ti(GeH3)Cl2⁺ (rearranged) + Cl + 2 e⁻", "eV": {"ωB97M-V": 12.01, "PBE0-D3(BJ)": 12.01, "r²SCAN-D4": 12.1, "B2GP-PLYP-D3(BJ)": 12.02, "CCSD(T)": 12.05}, "agreement": "They agree on its sign, and span 0.09 eV (1% of ωB97M-V's).", "of_which_eV": {"zero-point": -0.04, "spin–orbit": -0.04}, "dissociation_energy_of_Ti(GeH3)Cl3⁺_into_these_in_ωB97M-V_eV": 4.11}, {"dissociative ionisation": "e⁻ + Ti(GeH3)Cl3 → Ti(GeH3)Cl2 + Cl⁺ + 2 e⁻", "eV": {"ωB97M-V": 17.06, "PBE0-D3(BJ)": 17.15, "r²SCAN-D4": 17.52, "B2GP-PLYP-D3(BJ)": 17.3, "CCSD(T)": 17.29}, "agreement": "They agree on its sign, and span 0.46 eV (3% of ωB97M-V's).", "of_which_eV": {"zero-point": -0.08, "spin–orbit": -0.01}, "dissociation_energy_of_Ti(GeH3)Cl3⁺_into_these_in_ωB97M-V_eV": 9.16}, {"dissociative attachment": "e⁻ + Ti(GeH3)Cl3 → Ti(GeH3)Cl2⁻ + Cl", "eV": {"ωB97M-V": 1.65, "PBE0-D3(BJ)": 1.88, "r²SCAN-D4": 2.31, "B2GP-PLYP-D3(BJ)": 2.2, "CCSD(T)": 2.16}, "agreement": "They agree on its sign, and span 0.66 eV (40% of ωB97M-V's).", "of_which_eV": {"zero-point": -0.11, "spin–orbit": -0.04}, "dissociation_energy_of_Ti(GeH3)Cl3⁻_into_these_in_ωB97M-V_eV": 4.58}, {"dissociative attachment": "e⁻ + Ti(GeH3)Cl3 → Ti(GeH3)Cl2 + Cl⁻", "eV": {"ωB97M-V": 0.48, "PBE0-D3(BJ)": 0.66, "r²SCAN-D4": 0.92, "B2GP-PLYP-D3(BJ)": 0.9, "CCSD(T)": 0.87}, "agreement": "They agree on its sign, and span 0.44 eV (92% of ωB97M-V's).", "of_which_eV": {"zero-point": -0.08, "spin–orbit": 0.0}, "dissociation_energy_of_Ti(GeH3)Cl3⁻_into_these_in_ωB97M-V_eV": 3.42}, {"ion pair": "e⁻ + Ti(GeH3)Cl3 → Ti(GeH3)Cl2⁺ (rearranged) + Cl⁻ + e⁻", "eV": {"ωB97M-V": 8.42, "PBE0-D3(BJ)": 8.49, "r²SCAN-D4": 8.53, "B2GP-PLYP-D3(BJ)": 8.52, "CCSD(T)": 8.53}, "agreement": "They agree on its sign, and span 0.11 eV (1% of ωB97M-V's).", "of_which_eV": {"zero-point": -0.04, "spin–orbit": 0.0}}]}], "notes": ["In ωB97M-V the lowest dissociative ionisation here is e⁻ + Ti(GeH3)Cl3 → TiCl3 + GeH3⁺ + 2 e⁻, at 9.36 eV. It's the lowest in the other methods too.", "In ωB97M-V the lowest dissociative attachment here is e⁻ + Ti(GeH3)Cl3 → TiCl3⁻ + GeH3, at -0.72 eV. It's the lowest in the other methods too."]}, "structures": [{"species": "Ti(GeH3)Cl3", "spin": "singlet", "in_ωB97X-D3(BJ)": {"parts": [{"part": "Ti", "count": 1, "Hirshfeld_charge_e": 0.35}, {"part": "GeH3", "count": 1, "distances_Å": {"Ti–Ge": 2.54}, "Hirshfeld_charge_e": 0.02}, {"part": "Cl", "count": 3, "distances_Å": {"Ti–Cl": 2.167}, "Hirshfeld_charge_e": -0.12}], "angles_degrees": {"Cl–Ti–Cl": [118], "Cl–Ti–Ge": [98]}, "zero_point_energy_eV": 0.758, "harmonic_wavenumbers_cm⁻¹": "70 73 85 106 109 139 296 387 389 401 531 531 773 889 889 2177 2190 2190", "atoms_Å": "Ti 0.000 0.000 0.000; Ge -1.601 0.695 1.845; H -0.794 1.104 3.082; H -2.442 1.880 1.355; H -2.515 -0.488 2.186; Cl 1.113 1.853 -0.159; Cl 0.943 -1.668 1.012; Cl -1.469 -0.440 -1.531"}}, {"species": "Ti(GeH3)Cl3⁺", "spin": "doublet", "⟨S²⟩_in_ωB97M-V": 0.75, "starts_relaxed": {"by the learned potential": 20, "by DFT": 8}, "in_ωB97X-D3(BJ)": {"parts": [{"part": "Ti", "count": 1, "Hirshfeld_charge_e": 0.63, "Hirshfeld_spin": 0.98}, {"part": "GeH3", "count": 1, "distances_Å": {"Ti–Ge": 3.66}, "Hirshfeld_charge_e": 0.47, "Hirshfeld_spin": 0.01}, {"part": "Cl", "count": 1, "distances_Å": {"Ti–Cl": 2.141}, "Hirshfeld_charge_e": -0.05, "Hirshfeld_spin": -0.01}, {"part": "Cl", "count": 1, "distances_Å": {"Ti–Cl": 2.375}, "Hirshfeld_charge_e": 0.03, "Hirshfeld_spin": 0.02}, {"part": "Cl", "count": 1, "distances_Å": {"Ti–Cl": 2.156}, "Hirshfeld_charge_e": -0.07, "Hirshfeld_spin": 0.0}], "angles_degrees": {"Cl–Ti–Cl": [107, 115, 123], "Cl–Ti–Ge": [38, 76, 116]}, "zero_point_energy_eV": 0.786, "harmonic_wavenumbers_cm⁻¹": "13 54 80 93 101 115 310 318 475 549 570 578 841 869 873 2259 2286 2296", "atoms_Å": "Ti 0.000 0.000 0.000; Ge -1.227 0.738 3.368; H -0.628 0.726 4.761; H -1.099 2.032 2.582; H -2.491 -0.067 3.141; Cl 1.442 1.372 -0.790; Cl 0.330 -0.572 2.281; Cl -2.123 0.259 -0.271"}}, {"species": "Ti(GeH3)Cl3⁻", "spin": "doublet", "⟨S²⟩_in_ωB97M-V": 0.75, "starts_relaxed": {"by the learned potential": 20, "by DFT": 8}, "in_ωB97X-D3(BJ)": {"parts": [{"part": "Ti", "count": 1, "Hirshfeld_charge_e": 0.22, "Hirshfeld_spin": 0.92}, {"part": "GeH3", "count": 1, "distances_Å": {"Ti–Ge": 2.598}, "Hirshfeld_charge_e": -0.33, "Hirshfeld_spin": 0.01}, {"part": "Cl", "count": 2, "distances_Å": {"Ti–Cl": 2.281}, "Hirshfeld_charge_e": -0.3, "Hirshfeld_spin": 0.03}, {"part": "Cl", "count": 1, "distances_Å": {"Ti–Cl": 2.263}, "Hirshfeld_charge_e": -0.27, "Hirshfeld_spin": 0.01}], "angles_degrees": {"Cl–Ti–Cl": [108, 116, 120], "Cl–Ti–Ge": [101, 104, 106]}, "zero_point_energy_eV": 0.701, "harmonic_wavenumbers_cm⁻¹": "8 62 72 86 87 100 264 321 337 355 397 442 820 908 913 2042 2048 2054", "atoms_Å": "Ti 0.000 0.000 0.000; Ge -1.620 0.701 1.906; H -0.975 1.136 3.256; H -2.521 1.923 1.554; H -2.659 -0.369 2.359; Cl 1.185 1.901 -0.428; Cl 1.021 -1.780 0.953; Cl -1.320 -0.453 -1.813"}}], "notes_on_the_results": {"doubts": ["ωB97M-V is 0.62 eV from CCSD(T) for e⁻ + Ti(GeH3)Cl3 → TiCl3⁻ + GeH3⁺ + e⁻ (and over 0.35 eV for the adiabatic ionisation energy and 4 more thresholds), so the main value is unsure.", "CCSD(T) is unsure, since its triples move it by 0.85 eV for e⁻ + Ti(GeH3)Cl3 → TiCl3⁻ + GeH3⁺ + e⁻ (and over 0.6 eV for 3 more thresholds).", "The methods disagree on the spin of Ti(GeH3)Cl2⁺: the triplet is lower in ωB97M-V, by up to 0.14 eV. The relaxed Ti(GeH3)Cl2⁺ is taken as the singlet in every method."]}, "run_times": ["ωB97X-D3(BJ) relaxations of a neutral species, with its vibrations, and its single points in four functionals and with spin–orbit coupling, and its ions at that structure, its Hartree–Fock orbitals and its dipole in small fields, in PySCF (8 atoms): 636 s on 8 vCPUs (AMD EPYC).", "CCSD(T) in a quadruple-zeta basis, in PySCF, 6 runs (8 atoms): 553 to 6,270 s each on 32 vCPUs (AMD EPYC, Intel Xeon).", "search over the ions' shapes, conformers and spins, with the learned potential OrbMol-v2, 4 runs (4 to 8 atoms): 16 to 53 s each on 4 vCPUs (AMD EPYC).", "ωB97X-D3(BJ) relaxations of a cation, with its vibrations, and its single points in four functionals and with spin–orbit coupling, in PySCF (8 atoms): 1,905 s on 8 vCPUs (AMD EPYC).", "ωB97X-D3(BJ) relaxations of an anion, with its vibrations, and its single points in four functionals and with spin–orbit coupling, in PySCF (8 atoms): 1,207 s on 8 vCPUs (AMD EPYC).", "ωB97X-D3(BJ) relaxations of a neutral species, with its vibrations, and its single points in four functionals and with spin–orbit coupling, and its ions at that structure, its Hartree–Fock orbitals and its dipole in small fields, in PySCF, 4 runs (1 to 7 atoms): 20 to 1,615 s each on 4 vCPUs (AMD EPYC).", "CCSD(T) in a quadruple-zeta basis, in PySCF, 12 runs (4 to 7 atoms): 82 to 2,476 s each on 16 vCPUs (AMD EPYC, Intel Xeon).", "ωB97X-D3(BJ) relaxations of a cation, with its vibrations, and its single points in four functionals and with spin–orbit coupling, in PySCF, 4 runs (1 to 7 atoms): 14 to 1,958 s each on 4 vCPUs (AMD EPYC).", "ωB97X-D3(BJ) relaxations of an anion, with its vibrations, and its single points in four functionals and with spin–orbit coupling, in PySCF, 4 runs (1 to 7 atoms): 13 to 2,330 s each on 4 vCPUs (AMD EPYC).", "CCSD(T) in a quadruple-zeta basis, in PySCF, 6 runs (1 to 4 atoms): 6 to 35 s each on 4 vCPUs (AMD EPYC).", "search over shapes, conformers and spins, with the learned potential OrbMol-v2 (7 atoms): 16 s on 4 vCPUs (Intel Xeon)."]}